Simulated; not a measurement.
{"formula": "Bi3B5O12", "space_group": "Pnma", "property": "doping limits", "method": {"name": "r²SCAN+rVV10 supercells of the charged native defects, at one k-point, corrected for their size, and set against HSE06's band edges", "program": "VASP 6.6.1, with our DFT code for the band edges and the permittivity, and pydefect 0.10.1 for the correction", "known_error": "Where two crystals' limits differed by 0.75 eV or more, the one with the lower value had reached the higher measured carrier density in 26 of 26 p-type pairs, mostly against three oxides, and 36 of 47 n-type ones, and in wide gaps the limits can be too hopeful by 0.7 eV or more."}, "notes": ["A limit is the Fermi level at which the first of these native defects costs nothing, and says nothing of whether a dopant dissolves or is shallow.", "The remaining notes are on the crystal's structure and ground state.", "Without spin–orbit coupling, a wide gap in r²SCAN+rVV10 of an oxide of Bi is typically within about 10% of the measured edge of absorption.", "With spin–orbit coupling a gap in r²SCAN+rVV10 is usually too narrow, so it needn't be nearer the real one than the gap without."], "caution": "Some of these results are doubtful; see the notes after them.", "values": {"host_band_gap_eV": 4.7, "p_type_limit_above_valence_band_eV": 1.11, "n_type_limit_below_conduction_band_eV": 1.86, "growth_for_these_limits": "the best for each doping"}, "structure": {"cell": {"a": 6.524, "b": 7.714, "c": 18.446}, "sites": [["Bi", "4c", 0.0374, 0.25, 0.1857], ["Bi", "8d", 0.0136, 0.5149, 0.5968], ["B", "4c", 0.2043, 0.25, 0.9888], ["B", "4c", 0.3315, 0.25, 0.4812], ["B", "4c", 0.4352, 0.25, 0.6109], ["B", "8d", 0.1285, 0.5954, 0.2313], ["O", "4c", 0.0291, 0.25, 0.0405], ["O", "4c", 0.1378, 0.25, 0.9141], ["O", "4c", 0.1849, 0.25, 0.4265], ["O", "4c", 0.276, 0.25, 0.5532], ["O", "4c", 0.3399, 0.25, 0.1476], ["O", "4c", 0.3789, 0.25, 0.7692], ["O", "8d", 0.1126, 0.5932, 0.1569], ["O", "8d", 0.1488, 0.057, 0.2666], ["O", "8d", 0.1739, 0.5914, 0.5011]], "relaxed_in": "r²SCAN+rVV10", "starting_structure": "a calculated one from the Materials Project"}, "ground_state": {"method": "r²SCAN+rVV10", "program": "our DFT code", "energy_above_hull_meV_per_atom": 16, "magnetic_order": "none"}, "notes_on_the_results": {"notes": ["The limits are from vacancies of Bi, B and O; the vacancy of a whole B₅O₁₁ ion; interstitial Bi, B and O; the antisites O on B, O on Bi, B on O and Bi on O. Of the sites of B and O, only three each were calculated. Net charges are in brackets, with any spin. With its electrons paired, each is taken at its usual charges, or, if it has none, at growing charges of both signs, up to one that is too great for it, and beyond 4 only as far as its ions' full charges lead. Unpaired electrons are tried where one of those states has a level for them. A listed state needn't be the defect's stable one anywhere in the gap, and at a high charge may include carriers that the host traps beside it. No molecular ion was calculated as an interstitial. The supercell has 160 atoms, and its images lie 10.1 Å apart. There, at one mean-value k-point, away from Γ, VASP relaxed 144 defect structures with PBEsol, and then, with r²SCAN+rVV10, each defect's best at each charge that it held. A relaxation stops, often at its first step in the second functional, once it is predicted to gain under 4 meV more in the first or 8 meV in the second, and that gain is counted. One that runs out of steps may have up to 50 meV left. The size correction (after Kumagai and Oba) uses a static permittivity of 9.3 to 16.3 by axis.", "Aligned by the mean electrostatic potential, HSE06's valence-band top lies 0.57 eV below r²SCAN+rVV10's, and its conduction-band bottom 0.31 eV above r²SCAN+rVV10's, whose gap is 3.82 eV with the supercell's settings. These values leave out spin–orbit coupling, which narrows the ground state's gap by 0.42 eV. The chemical potentials are bounded by the crystal's competing phases, calculated in our DFT code with r²SCAN+rVV10 at 0 K, and by O₂ at 1000 K and 1 bar, with free energies from CODATA and the NIST-JANAF tables. Any lower form of its own formula is ignored. These energies put the crystal 16 meV per atom above its competing phases of other formulas, which is within the functional's error, so it is taken as level with them, which narrows the chemical potentials' range or fixes them.", "p-type limit: 1.11 eV, counted from the valence-band top into the gap. With the Fermi level there, the O vacancy (2+) costs nothing. This is with chemical potentials, counted from the elements at 0 K, of −1.88 eV for Bi, −5.08 eV for B and −1.10 eV for O, in equilibrium with O₂ gas at 1000 K and 1 bar, solid BiB₃O₆ from the Materials Project and solid Bi₄B₆O₁₅ from the Materials Project.", "In that growth, with the Fermi level at the valence-band top, the formation energies, in the order in which the donors would pin it, are −2.22 eV for the O vacancy (2+), −2.37 eV for B on O (5+), −1.36 eV for interstitial B (3+), −2.79 eV for the B₅O₁₁ vacancy (7+), −1.86 eV for Bi on O (5+), −0.70 eV for interstitial Bi (3+), −1.12 eV for the B₅O₁₁ vacancy (6+, spin 1/2), −0.49 eV for B on O (4+, spin 1/2), −0.42 eV for Bi on O (4+, spin 1/2), 0.95 eV for Bi on O (3+), 0.79 eV for interstitial B (2+, spin 1/2), 1.27 eV for interstitial Bi (2+, spin 1/2), 0.77 eV for the O vacancy (+, spin 1/2), 3.02 eV for B on O (3+), 3.03 eV for Bi on O (2+, spin 1/2), 5.57 eV for B on O (2+, spin 1/2), 5.18 eV for O on Bi (+), 5.45 eV for Bi on O (+), 5.48 eV for O on B (+) and 7.90 eV for B on O (+). Around the O vacancy (2+), its 3 nearest Bi (at first 2.09 to 2.25 Å away) move by 0.2 to 0.8 Å outwards.", "n-type limit: 1.86 eV, counted from the conduction-band bottom into the gap. With the Fermi level there, interstitial O (2−) costs nothing. This is with chemical potentials, counted from the elements at 0 K, of 0.00 eV for Bi, −3.20 eV for B and −2.35 eV for O, in equilibrium with elemental Bi, solid BiB₃O₆ from the Materials Project and solid Bi₄B₆O₁₅ from the Materials Project.", "In that growth, with the Fermi level at the conduction-band bottom, the formation energies, in the order in which the acceptors would pin it, are −3.73 eV for interstitial O (2−), −4.33 eV for the B vacancy (3−), −3.64 eV for the Bi vacancy (3−), −5.62 eV for O on B (5−), −3.24 eV for O on B (4−, spin 1/2), −1.59 eV for O on B (3−), −0.99 eV for the B vacancy (2−, spin 1/2), 0.03 eV for interstitial O (−, spin 1/2), 0.53 eV for O on Bi (3−), 1.64 eV for Bi on O (4−, spin 1/2), 1.53 eV for O on B (2−, spin 1/2), 2.29 eV for Bi on O (3−), 3.45 eV for B on O (3−), 2.54 eV for O on Bi (2−, spin 1/2), 2.88 eV for Bi on O (2−, spin 1/2), 5.04 eV for B on O (2−, spin 1/2), 3.73 eV for Bi on O (−), 4.45 eV for O on B (−), 5.75 eV for O on Bi (−) and 6.11 eV for B on O (−). Interstitial O (2−) has 2 B at 1.46 Å, and one O atom has moved 0.9 Å away from it.", "HSE06 often falls short in a gap this wide. DD-RSH-CAM, a hybrid whose exact exchange follows the crystal's screening in r²SCAN, puts the band edges 5.9 eV apart, by our DFT code and without spin–orbit coupling. In oxides that is often 0.5 eV or more too wide. With its edges in place of HSE06's, the same defects would give a p-type limit of 1.92 eV and an n-type limit of 2.27 eV. In our tests on four oxides and nitrides, published n-type limits lay within about 0.2 eV of DD-RSH-CAM's, and three p-type ones between the two hybrids'.", "Interstitial Bi (5+), interstitial Bi (4+), O on B (3+), O on B (2+), O on Bi (3+) and O on Bi (2+) are left out, since each doesn't hold that charge here, and takes electrons from the valence band or from distant atoms. O on Bi (5−) and O on Bi (4−) are left out, since each doesn't hold that charge here, and gives electrons to the conduction band or to distant atoms. Whether a defect holds a charge was tested only in PBEsol or r²SCAN, so a state that is left out might be held with the Fermi level between r²SCAN's band edge and HSE06's. One of the runs for each of O on Bi (−) and O on Bi (5−) gave no usable energy, so a cheaper form may have been missed. A hole or an electron in a wide orbital that is made of a band's own states is taken to move with that band's edge from r²SCAN to HSE06. The formation energies above include that change, which is 1.13 eV for O on B (+).", "The remaining notes are on the crystal's structure and ground state.", "The ground state's band edges weren't searched for again with spin–orbit coupling, so its gap with that may be too wide."]}, "run_times": {"this_property": ["Our DFT code, r²SCAN single point, 2 runs (80 atoms): 17 s (12 k-points) and 36 s (48 k-points) on 16 vCPUs (AMD EPYC).", "Our DFT code, r²SCAN single point with band energies, 3 runs (80 atoms, 12 k-points): from 23 s (bands at 7 k-points) to 51 s (bands at 22 k-points) on 16 vCPUs, summing to 1.7 min.", "Our DFT code, HSE06 single point with band energies (80 atoms, 9 k-points, bands at 5 k-points): 8.7 min on 32 vCPUs (AMD EPYC).", "Our DFT code, r²SCAN single point with band energies (80 atoms, 30 k-points, bands at 4 k-points): 28 s on 16 vCPUs (Intel Xeon Platinum 8375C).", "Our DFT code, r²SCAN DFPT Γ-point phonons, permittivity and Born charges with their ground state (80 atoms, 12 k-points, further k-points of its own for the field's response): 4.8 min on 16 vCPUs (AMD EPYC).", "pydefect, finite-size charge corrections, 182 runs: 2 to 6 s each on 4 vCPUs, summing to 9.9 min.", "Our DFT code, r²SCAN DFPT permittivity and Born charges with their ground state (80 atoms, 12 k-points, further k-points of its own for the field's response): 74 s on 16 vCPUs (AMD EPYC).", "Our DFT code, RPA@r²SCAN dielectric matrix at one q-point with its ground state (80 atoms, 2 k-points, 3,872 empty bands, 100 eV screening cutoff): 14 min on 16 vCPUs (Intel Xeon).", "Our DFT code, DD-RSH-CAM single point (80 atoms, 9 k-points): 4.2 min on 32 vCPUs (Intel Xeon).", "Our DFT code, DD-RSH-CAM's screened stand-in single point with band energies (80 atoms, 9 k-points, bands at 5 k-points): 15 min on 32 vCPUs (Intel Xeon).", "Its runs, timed or not, include those on the perfect crystal, and any on an element, but not those behind its hull of competing phases."]}}